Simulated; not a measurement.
{"formula": "TbRu2Si2", "space_group": "I4/mmm", "property": "electron–phonon coupling and superconductivity", "method": {"name": "Harmonic phonons and their coupling to the electrons by linear response in r²SCAN, without spin–orbit coupling, and then the isotropic Eliashberg equations, with an assumed μ* of 0.13, the conventional value (arXiv:cond-mat/9604124), which we take at the phonons' root mean square energy", "program": "our DFT code", "known_error": "In our tests on 39 superconductors it gave 0.3 to 5.5 times the measured transition temperature, and typically 1.3 times, on 20 its λ was typically 1.5 times the value inferred from experiment, and a few metals that hardly superconduct, or don't, got transitions of up to 12 K, but no crystal in those tests has 4f moments."}, "notes": ["The mesh of phonons stands for a supercell 12 Å wide. The electrons' smearing of 0.4 eV, with which the phonons were calculated, can hide a weak charge-density wave. For the sums over the Fermi surface, the phonons and their coupling were interpolated onto a much denser mesh.", "The 4f moments of Tb, which would break the pairs and could remove any transition, are left out.", "A transition temperature of zero means that none was found down to 0.1 K.", "The remaining notes are on the crystal's structure and ground state.", "Tb is calculated as trivalent, with its 4f electrons held in the core, so their moment and levels are left out. Its PAW file is pslibrary's, regenerated with an added f projector that was set by agreement with VASP."], "values": {"electron_phonon_coupling_lambda": 0.29, "lambda_by_the_element_that_moves": {"Tb": 0.08, "Ru": 0.14, "Si": 0.08}, "three_lowest_branches_share_of_lambda_percent": 25, "most_strongly_coupled_share_of_the_zone_that_gives_half_of_lambda_percent": 43, "superconducting_temperature_without_4f_moments_K": 0.0, "superconducting_temperature_at_other_mu_star_without_4f_moments_K": {"0.10": 0, "0.16": 0}, "superconducting_temperature_anisotropic_without_4f_moments_K": 0.0, "sommerfeld_coefficient_with_phonon_enhancement_mJ_per_K2_per_mol_of_formula_units": 6.2, "states_of_both_spins_at_fermi_level_per_eV_per_atom": 0.41, "plasma_energy_eV": 4.8, "root_mean_square_fermi_speed_1e6_m_per_s": 0.59, "coupling_weighted_logarithmic_mean_phonon_energy_meV": 20, "coupling_weighted_root_mean_square_phonon_energy_meV": 27, "lambda_times_mean_square_phonon_energy_meV2": 210, "phonon_energy_below_which_half_of_lambda_lies_meV": 18, "highest_phonon_energy_meV": 50}, "structure": {"cell": {"a": 4.167, "c": 9.544}, "sites": [["Tb", "2a", 0, 0, 0], ["Ru", "4d", 0, 0.5, 0.25], ["Si", "4e", 0, 0, 0.367]], "relaxed_in": "r²SCAN", "starting_structure": "a measured one from the Crystallography Open Database"}, "ground_state": {"method": "r²SCAN", "program": "our DFT code", "energy_above_hull_meV_per_atom": 0, "magnetic_order_without_4f_moments": "none"}, "notes_on_the_results": {"notes": ["With an eighth of the points on the mesh for the Fermi surface, λ comes out within 1%. The full mesh's density of states is within 3% of the converged one. The phonons' own mesh wasn't refined. At q = (0.5, 0, 0.5) in the reciprocal axes of the cell that is given, where a distortion would double the primitive cell, the phonons are merely interpolated, so an instability there could be missed."]}, "run_times": {"this_property": ["Our DFT code, r²SCAN single point, 2 runs (5 atoms): 5 s (128 k-points) and 9 s (1,152 k-points) on 4 vCPUs (AMD EPYC).", "Our DFT code, r²SCAN relaxation (5 atoms, 512 k-points, 3 steps): 11 s on 4 vCPUs (AMD EPYC).", "Our DFT code, r²SCAN DFPT electron–phonon coupling with its ground state, Boltzmann resistivity and Eliashberg equations (5 atoms, 432 k-points, 16-point q-mesh, 16,000-point fine k- and q-mesh): 29 min on 16 vCPUs (AMD EPYC).", "Together these used 7.7 vCPU-hours."]}}